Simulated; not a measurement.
{"formula": "YNiSi3", "space_group": "Cmmm", "property": "phonon spectrum", "method": {"name": "harmonic phonons by finite displacements in r²SCAN", "program": "The DFT code for the forces and phonopy 4.13 for the interpolation, with our own scripts for the force constants and sums", "known_error": "In our tests on crystals that r²SCAN makes metals without moments, the entropy at 298 K was typically 2% from the measured one and at worst 13% too low (13 crystals), the highest optical frequency at Γ, without any longitudinal shift, typically 4% and at worst 14% (14), and the zone's boundary wasn't tested."}, "notes": ["The force constants are from frozen waves at 13 distinct wavevectors, on a superlattice that is at least 11 Å across.", "The electrons are smeared by 0.15 eV, which weakens any anomaly that comes from the Fermi surface.", "The sums over the modes are given whether or not the crystal survives to each temperature, and leave out anharmonicity, thermal expansion and the electrons' part.", "The k-points can move a metal's low modes far: in our tests a denser mesh raised one by half in one metal, and made a large imaginary one real in another.", "An instability that the Fermi surface causes between the calculated wavevectors could be missed, as could a weak one to a uniform strain.", "The Debye temperature is that of a Debye spectrum with the same mean frequency, and can lie far from the usual one, which rests on the sound waves.", "The dispersion's lines are in the reciprocal axes of the conventional cell, and run from Γ up to the wave that doubles the primitive cell. A point with * is interpolated, which is least sure for the lowest branches, and can make a real mode imaginary.", "Wavevectors q are in the reciprocal axes of the conventional cell. After ≡ comes the shortest equivalent one."], "values": {"has_imaginary_modes": false, "highest_frequency_cm-1": 484, "optical_frequencies_at_gamma_cm-1": [78, 93, 106, 106, 108, 115, 145, 146, 152, 161, 174, 184, 229, 236, 257, 269, 279, 287, 353, 358, 361, 372, 375, 405, 435, 475, 483], "frequencies_at_zone_boundary_cm-1": {"q = (1, 0, 0) ≡ (0, 1, 0)": [64, 66, 68, 73, 87, 95, 108, 111, 116, 118, 155, 156, 158, 172, 181, 202, 236, 256, 269, 279, 314, 347, 358, 361, 373, 374, 405, 434, 476, 479], "q = (1/2, 1/2, 1/2)": [91, 112, 144, 145, 149, 158, 165, 168, 171, 175, 178, 185, 188, 190, 221, 232, 265, 266, 296, 300, 304, 315, 315, 317, 388, 390, 420, 421, 477, 477], "q = (1/2, 1/2, 0)": [115, 132, 142, 144, 145, 147, 166, 171, 176, 180, 193, 195, 199, 202, 215, 233, 233, 240, 279, 310, 319, 321, 369, 370, 375, 390, 418, 418, 479, 479], "q = (0, 0, 1/2)": [116, 135, 136, 143, 144, 147, 159, 169, 178, 188, 199, 202, 206, 209, 221, 233, 237, 249, 269, 281, 304, 340, 367, 381, 381, 384, 419, 431, 478, 479], "q = (1, 0, 1/2) ≡ (0, 1, 1/2)": [119, 134, 136, 140, 144, 145, 160, 168, 184, 189, 200, 200, 201, 207, 224, 233, 237, 249, 268, 282, 304, 335, 370, 381, 382, 384, 418, 431, 478, 480]}, "dispersion_cm-1": {"(ζ, 0, 0)": {"ζ = 0": [0, 0, 0, 78, 93, 106, 106, 108, 115, 145, 146, 152, 161, 174, 184, 229, 236, 257, 269, 279, 287, 353, 359, 361, 372, 375, 405, 435, 475, 483], "ζ = 1/2": [115, 132, 142, 144, 145, 147, 166, 172, 174, 184, 192, 195, 199, 202, 215, 233, 233, 240, 279, 310, 319, 321, 369, 370, 375, 390, 418, 419, 479, 479], "ζ = 1": [64, 66, 68, 73, 87, 95, 108, 111, 116, 118, 155, 156, 158, 172, 181, 202, 236, 256, 269, 279, 314, 347, 358, 361, 373, 374, 405, 434, 476, 479]}, "(0, ζ, 0)": {"ζ = 0": [0, 0, 0, 78, 93, 106, 106, 108, 115, 145, 146, 152, 161, 174, 184, 229, 236, 257, 269, 279, 287, 353, 359, 361, 372, 375, 405, 435, 475, 483], "ζ = 1/2": [35, 37, 64, 78, 91, 96, 99, 106, 110, 147, 149, 153, 160, 173, 183, 213, 236, 257, 269, 279, 302, 351, 358, 361, 372, 375, 405, 434, 476, 481], "ζ = 1": [64, 66, 68, 73, 87, 95, 108, 111, 116, 118, 155, 156, 158, 172, 181, 202, 236, 256, 269, 279, 314, 347, 358, 361, 373, 374, 405, 434, 476, 479]}, "(0, 0, ζ)": {"ζ = 0": [0, 0, 0, 78, 93, 106, 106, 108, 115, 145, 146, 152, 161, 174, 184, 229, 236, 257, 269, 279, 287, 353, 359, 361, 372, 375, 405, 435, 475, 483], "ζ = 1/4*": [78, 89, 124, 125, 128, 132, 135, 137, 159, 164, 173, 175, 185, 189, 194, 226, 240, 248, 268, 278, 294, 345, 365, 374, 377, 378, 412, 433, 476, 481], "ζ = 1/2": [116, 135, 136, 143, 144, 147, 159, 169, 178, 188, 199, 202, 206, 209, 221, 233, 237, 249, 269, 281, 304, 340, 367, 381, 381, 384, 419, 431, 478, 479]}}, "density_of_states": {"bin_width_cm-1": 25, "percent_of_modes": [0, 0, 1, 2, 7, 11, 11, 16, 4, 5, 5, 5, 4, 4, 5, 7, 5, 2, 0, 7]}, "mean_frequency_cm-1": 251, "mean_frequency_by_element_cm-1": {"Y": 161, "Ni": 221, "Si": 291}, "debye_temperature_of_the_mean_frequency_K": 482, "widest_gap_cm-1": 40, "branch_groups": [{"branches": 26, "range_cm-1": [0, 395], "kinetic_energy_percent": {"Si": 54, "Y": 23, "Ni": 23}}, {"branches": 2, "range_cm-1": [405, 435], "kinetic_energy_percent": {"Si": 94}}, {"branches": 2, "range_cm-1": [475, 484], "kinetic_energy_percent": {"Si": 98}}], "zero_point_energy_meV_per_atom": 46.7, "vibrational_free_energy_meV_per_atom": {"50 K": 47, "100 K": 45, "200 K": 33, "298 K": 12, "600 K": -92, "1000 K": -289}, "vibrational_entropy_J_per_K_mol_atoms": {"50 K": 1.1, "100 K": 5.9, "200 K": 16.3, "298 K": 24.5, "600 K": 40.6, "1000 K": 53.1}, "isochoric_heat_capacity_J_per_K_mol_atoms": {"50 K": 3.4, "100 K": 10.9, "200 K": 18.8, "298 K": 21.8, "600 K": 24.1, "1000 K": 24.6}, "isochoric_specific_heat_at_298_K_J_per_g_K": 0.469, "mean_on_site_force_constant_N_per_m": {"Y": 147, "Ni": 197, "Si": 162}, "rms_displacement_along_one_axis_at_298_K_Å": {"Y": 0.064, "Ni": 0.066, "Si": 0.079}, "rms_displacement_along_one_axis_at_0_K_Å": {"Y": 0.036, "Ni": 0.039, "Si": 0.05}, "rms_displacement_by_axis_at_298_K_Å": {"Y": {"a": 0.064, "b": 0.066, "c": 0.063}, "Ni": {"a": 0.068, "b": 0.06, "c": 0.07}, "Si": {"a": 0.083, "b": 0.062, "c": 0.089}}}, "measured": ["Measured: Debye temperature 466 K (orthorhombic Cmmm, single crystal, calorimetric, thermal relaxation calorimetry)."], "structure": {"cell": {"a": 3.925, "b": 20.932, "c": 3.955}, "sites": [["Y", "4i", 0, 0.1687, 0], ["Ni", "4j", 0, 0.3902, 0.5], ["Si", "4i", 0, 0.4438, 0], ["Si", "4j", 0, 0.0562, 0.5], ["Si", "4j", 0, 0.2824, 0.5]], "relaxed_in": "r²SCAN", "starting_structure": "a calculated one from the Materials Project"}, "ground_state": {"method": "r²SCAN", "program": "dft", "energy_above_hull_meV_per_atom": 0, "magnetic_order": "none"}, "notes_on_the_results": {"notes": ["The zone's boundary is listed only where a wave doubles the cell. The softest mode there has 51% of its kinetic energy on Si and 48% on Y, and moves the atoms mostly along c. Si moves furthest."]}, "run_times": {"this_property": ["r²SCAN single point, 97 runs: from 23 s (10 atoms, 768 k-points) to 6.3 min (80 atoms, 96 k-points) on 16 vCPUs, summing to 3.4 h.", "phonopy, phonon spectrum and thermal properties from given force constants (10 atoms): 2 s on 4 vCPUs (AMD EPYC).", "phonopy, phonon density of states from given force constants (10 atoms): 2 s on 4 vCPUs (AMD EPYC).", "phonopy, phonon dispersion from given force constants (10 atoms): 1 s on 4 vCPUs (AMD EPYC).", "Together these used 54 vCPU-hours."]}}